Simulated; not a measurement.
{"formula": "ZrTe3O8", "space_group": "Ia-3", "property": "relaxed structure and ground state", "method": {"name": "PBEsol", "program": "dft", "in_general": "The crystal is relaxed with density functional theory in a plane-wave PAW code, using PBEsol, a GGA functional, with spin. DFT starts from a learned potential's guess (PET-MAD or PET-OMat) where that lies near the starting structure, and from the starting structure too where the guess goes far. A few collinear magnetic orders are tried wherever a moment survives, and the relaxation keeps the starting symmetry unless such an order lowers it. All this is at 0 K, for perfectly ordered crystals, without zero-point energy, spin–orbit coupling, a Hubbard U or long-range dispersion forces."}, "structure": {"cell": {"a": 11.269}, "sites": [["Zr", "8a", 0, 0, 0], ["Te", "24d", 0.2087, 0, 0.25], ["O", "16c", 0.1681, 0.1681, 0.1681], ["O", "48e", 0.0661, 0.137, 0.604]], "relaxed_in": "PBEsol", "starting_structure": "a measured one from the Crystallography Open Database", "before_relaxation": {"space_group": "Ia-3", "cell": {"a": 11.308}, "sites": [["Zr", "8a", 0, 0, 0], ["Te", "24d", 0.2064, 0, 0.25], ["O", "16c", 0.1707, 0.1707, 0.1707], ["O", "48e", 0.0621, 0.138, 0.6035]]}}, "values": {"volume_Å3_per_atom": 14.91, "density_g_per_cm3": 5.59, "formation_energy_eV_per_atom": -1.682, "band_gap_eV": 3.73, "least_direct_gap_eV": 3.73, "magnetic_order": "none"}, "measured": ["Measured at an unlisted temperature: a = 11.308 Å (Zeitschrift für Kristallographie - New Crystal Structures 218, 293, 2003; COD 8100418). The relaxed volume is 1.0% smaller. In the measured cell, the relaxed fractional coordinates put every atom within 0.06 Å of its measured place."], "notes_on_the_results": {"notes": ["Relaxed ZrTe₃O₈: space group Ia-3, 48 atoms in the primitive cell, 14.91 Å³ per atom, 5.59 g/cm³", "Neighbours: Zr has 6 O at 2.08 Å [ZrO₆ octahedron]. Te has 4 O (2 at 1.89 and 2 at 2.16 Å, the nearest two 103° apart). O1 has 3 Te at 2.16 Å. O2 has 1 Te at 1.89 Å and 1 Zr at 2.08 Å (Te–O–Zr 135°).", "Formation energy: −1.682 eV per atom, from hcp Zr (space group P6_3/mmc), trigonal Te (space group P3_121) and O₂ molecules.", "Magnetism: no moments survive from a start with parallel spins.", "Band gap (PBEsol): 3.73 eV, direct, at Γ."]}, "run_times": {"this_calculation": ["The learned potential PET-MAD, first guess at the structure, which DFT may not use (48 atoms): 19 s on 4 vCPUs (AMD EPYC).", "PBEsol single point, 2 runs (48 atoms): 17 s (4×4×4 k-mesh) and 23 s (3×3×3 k-mesh, spin-polarised) on 4 vCPUs (AMD EPYC).", "PBEsol relaxation (48 atoms, 3×3×3 k-mesh, 7 steps): 16 s on 16 vCPUs (Intel Xeon).", "PBEsol single point with band energies (48 atoms, 3×3×3 k-mesh, bands at 25 k-points): 19 s on 16 vCPUs (AMD EPYC).", "PBEsol single point with band energies (48 atoms, 3×3×3 k-mesh, bands at 2 k-points): 10 s on 4 vCPUs (AMD EPYC).", "Together these used 14 vCPU-minutes."]}}